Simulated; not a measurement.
{"formula": "MoO3", "space_group": "P2_1/c", "property": "a calculation that gave no result", "of": {"calculation": "the vibrations' shifts with pressure"}, "method": {"name": "the vibrations' shifts with pressure, for the crystal as relaxed in r²SCAN", "program": "dft"}, "notes": ["The remaining notes are on the crystal's structure and ground state.", "The gap in r²SCAN is typically 20 to 30% too narrow, by our tests."], "caution": "Some of these results are doubtful; see the notes after them.", "structure": {"cell": {"a": 7.192, "b": 7.62, "c": 10.526, "beta": 131.97}, "sites": [["Mo", "4e", 0.0389, 0.0436, 0.2871], ["Mo", "4e", 0.4589, 0.5349, 0.7083], ["O", "4e", 0.0221, 0.239, 0.7294], ["O", "4e", 0.2073, 0.0139, 0.9976], ["O", "4e", 0.2136, 0.0538, 0.5039], ["O", "4e", 0.284, 0.5351, 0.2835], ["O", "4e", 0.2864, 0.5357, 0.7883], ["O", "4e", 0.4894, 0.739, 0.2071]], "relaxed_in": "r²SCAN", "starting_structure": "a calculated one from the Materials Project"}, "ground_state": {"method": "r²SCAN", "program": "dft", "energy_above_hull_meV_per_atom": 0, "magnetic_order": "none"}, "notes_on_the_results": {"notes": ["No shifts with pressure are given, since the cell's shape doesn't follow smoothly."]}, "run_times": {"this_calculation": ["r²SCAN relaxation in a fixed cell, 9 runs (32 atoms, 96 k-points): from 33 s (5 steps) to 58 s (6 steps) on 16 vCPUs (AMD EPYC), summing to 7.2 min."]}}